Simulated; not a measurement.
{"formula": "Ba2LaAsO6", "space_group": "Fm-3m", "property": "band gap under pressure", "method": {"name": "r²SCAN, from cells of slightly less and more volume with the shape and atoms relaxed, at 0 K", "program": "dft", "known_error": "In our tests of r²SCAN on nine mostly stiff crystals without moments, the gap's dE/d ln V was on average 1.0 eV from the measured one and its dE/dP 7 meV per GPa, though a soft crystal's error per GPa can be many times that."}, "notes": ["The remaining notes are on the crystal's structure and ground state.", "The gap in r²SCAN is typically 20 to 30% too narrow, by our tests."], "values": {"gap_slope_with_pressure_meV_per_GPa": 71.5, "gap_slope_with_log_volume_eV": -10.0, "least_direct_gap_slope_with_log_volume_eV": -10.1, "hydrostatic_bulk_modulus_GPa": 140}, "structure": {"cell": {"a": 8.411}, "sites": [["Ba", "8c", 0.25, 0.25, 0.25], ["La", "4a", 0, 0, 0], ["As", "4b", 0.5, 0.5, 0.5], ["O", "24e", 0.2793, 0, 0]], "relaxed_in": "r²SCAN", "starting_structure": "a calculated one from the Alexandria database"}, "ground_state": {"method": "r²SCAN", "program": "dft", "energy_above_hull_meV_per_atom": 78, "band_gap_eV": 4.53, "magnetic_order": "none"}, "notes_on_the_results": {"notes": ["With 2% less and more volume (steps of 0.02 in ln V), and the shape and atoms relaxed, the pressure changes by +2.93 and −2.67 GPa, which is a bulk modulus of 140 GPa.", "The r²SCAN gap changes by +203 meV when squeezed and by −198 meV when stretched, so dE/d ln V is −10.01 eV and dE/dP is 71.5 meV per GPa.", "The least direct gap changes by +204 meV when squeezed and by −199 meV when stretched, so its dE/d ln V is −10.06 eV and its dE/dP is 71.9 meV per GPa."]}, "run_times": {"this_property": ["r²SCAN relaxation in a fixed cell, 3 runs (10 atoms, 7×7×7 k-mesh): from 8 s (1 step) to 12 s (3 steps) on 4 vCPUs (AMD EPYC), summing to 31 s.", "r²SCAN single point with band energies, 3 runs (10 atoms, 4×4×4 k-mesh, bands at 23 k-points): 6 to 7 s each on 4 vCPUs (AMD EPYC), summing to 19 s.", "Together these used 3.3 vCPU-minutes."]}}